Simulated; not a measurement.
{"material": "amorphous SiO₂/largely crystalline HfO₂ with an oxide layer of 50% Ga and 50% Tc", "family": "dipole layers between amorphous silica and largely crystalline hafnia", "design": {"dopant": "Ga", "codopant": "Tc", "share": 50}, "added_cations_1e14_per_cm2": {"Ga": 3.63, "Tc": 3.63}, "method": "Learned potentials made this structure. NEP89 quenched the two films, and PET-MAD relaxed them, and then, with every mass set to 25 u, melted the middle of the stack at 5000 K, held it at 3200 K for 4.5 ps, cooled it to 1400 K in 9 ps and then to 100 K, and relaxed it. r²SCAN at 500 eV (PAW, Γ point, dipole correction) then relaxed it for up to 12 steps, towards 0.12 eV/Å. Atoms tagged 0 stayed where the potentials put them, and those tagged 2 moved as one body. The undoped stacks' and crystalline oxides' values were calculated beforehand in the DFT code, with the same PAW files. A threshold shift is the vacuum step of a blank, which is the same stack with a layer of HfO₂, less this stack's. In trials with Tc alone, no chain of bonds joined the silica to the hafnia in 8 of 11 cells. The shift of such a cell is that of two separate faces with the oxide between them, and not of a bonded gate stack.", "check_against_measurements": "This method missed its check: for six elements, differences between mean shifts were 0.32 V off, where 0.25 was allowed and predicting no change gives 0.44. That supports a large change's direction, and not its size. The other quantities are unchecked. No measured shift was compared for Ga. No measured shift was compared for Tc.", "limits": "There is no silicon channel, gate metal or fixed charge, and the layer was put at the interface by hand. The potentials have no explicit long-range electrostatics. PET-MAD's energies favour large dipoles more than r²SCAN's do, so it probably exaggerates differences between layers. The slab's free faces can set its gap. The melt's height is fixed by an assumed volume for each oxide, which the added thickness mostly repeats.", "note": "This is one small glass. Its step scatters from glass to glass by 0.6 to 1.2 V, depending on the layer, so only the mean of many is a prediction. A state's shares are as the DFT code divides it among the atoms, and another division would give other shares.", "zero_of_the_shifts": "The blank only adds HfO₂ to HfO₂, which should shift nothing, yet its vacuum step lies 0.26 ± 0.05 V from that of the stack with no layer, for an unknown cause. So the zero of these shifts is unsure by about that much, and those from the blank were mostly more negative than the measured ones. This layer's mean shift is negative from the blank and positive from the stack with no layer, so the calculation doesn't show which way it moves a threshold.", "threshold_shift_of_all_cells_V": {"mean": -0.066, "standard_error": 0.079, "cells": 108, "mean_from_the_stack_with_no_layer": 0.228}, "r2SCAN": {"vacuum_step_hafnia_less_silica_eV": -1.069, "slab_gap_eV": 2.111, "highest_filled_state_shares": {"O": 0.94, "Si": 0.0, "Hf": 0.03, "Ga": 0.02, "Tc": 0.01}, "lowest_empty_state_shares": {"O": 0.49, "Si": 0.0, "Hf": 0.01, "Ga": 0.01, "Tc": 0.49}, "threshold_shift_V": -0.854, "largest_force_left_eV_per_angstrom": 0.131, "dopants": {"Ga": {"effective_coordination_number": 4.33, "oxygen_bond_angstrom": 1.889, "share_of_its_oxygens_on_Si": 0.06, "share_of_its_oxygens_on_Hf": 0.62}, "Tc": {"effective_coordination_number": 3.89, "oxygen_bond_angstrom": 1.714, "share_of_its_oxygens_on_Si": 0.06, "share_of_its_oxygens_on_Hf": 0.25}}, "Si_O_Si_bridges": 47, "oxygens_on_one_Si": 2, "O_O_bonds": 0}, "structure_from_the_learned_potentials": {"cell_angstrom": [10.5, 10.5, 30.0], "elements": "O O O O O Si O Si O O O O Si O Si O Si O Si O O O O Si O Si Si Si O Si O O O Si O Si Si O Si Si O O Si O O Si O Si O O O O O O O Si Si O O O O Si O O O O O O Si O O Si O O O O Hf O Hf Hf Hf Hf O O O O O O O Hf O O O O O O Hf O Hf Hf O O O O O O Hf O O O O Hf O Hf O O O Hf O Hf O O O O Hf O O O O O Hf Hf Hf O O Hf Hf O O Hf O Hf Hf Hf O O O O O O Ga Tc O Ga O O O O Tc O Tc O Ga O O Ga Tc O O O O O", "tags": "1110100010101001100111111110100100011111110100100011001110100000010000101121112222212122212111212212111121221121212122222211221222121111121121121111111111111111111111111111", "positions_angstrom": [[4.053, 1.966, 9.887], [2.321, 7.805, 9.709], [6.052, 5.624, 11.239], [7.817, 4.798, 7.77], [0.198, 4.134, 11.832], [1.522, 1.25, 6.019], [5.402, 3.393, 7.513], [4.64, 0.647, 6.15], [6.418, 10.285, 12.722], [2.52, 8.545, 5.199], [4.133, 4.767, 9.554], [1.077, 5.396, 6.5], [4.382, 0.528, 9.211], [9.558, 6.74, 7.731], [8.636, 4.002, 6.614], [9.589, 0.893, 9.134], [3.353, 7.517, 12.722], [3.071, 0.876, 5.905], [10.462, 2.067, 8.373], [4.386, 8.723, 12.365], [1.906, 8.145, 12.315], [7.715, 6.791, 9.628], [4.164, 0.962, 12.317], [9.936, 5.383, 11.167], [10.4, 1.399, 11.562], [1.196, 8.055, 10.87], [5.015, 10.137, 11.927], [1.106, 8.886, 5.917], [8.566, 5.75, 11.957], [4.436, 5.568, 5.518], [0.708, 10.421, 5.457], [0.718, 2.87, 9.566], [4.964, 9.688, 5.517], [10.241, 6.297, 6.312], [1.336, 2.779, 5.414], [7.708, 9.382, 12.401], [4.553, 5.076, 11.101], [8.556, 10.083, 11.247], [3.755, 2.28, 11.468], [9.889, 0.194, 10.592], [3.608, 6.189, 11.794], [9.514, 4.912, 9.678], [2.011, 4.146, 6.046], [0.421, 9.438, 10.516], [1.316, 8.785, 7.543], [4.153, 4.334, 7.998], [2.209, 2.555, 11.751], [5.995, 3.208, 5.989], [0.04, 7.7, 5.534], [4.352, 5.691, 7.139], [0.244, 6.763, 10.979], [3.363, 0.771, 15.59], [7.597, 3.036, 5.883], [9.241, 5.176, 5.645], [2.987, 10.229, 9.061], [0.732, 2.742, 11.177], [7.357, 6.533, 11.2], [9.753, 3.099, 7.355], [7.164, 7.945, 11.927], [5.626, 4.54, 5.124], [3.855, 8.33, 7.438], [4.02, 8.399, 5.808], [4.667, 7.1, 5.072], [5.421, 1.825, 5.385], [1.115, 1.322, 7.564], [5.28, 10.202, 10.302], [2.792, 3.655, 7.399], [5.012, 0.698, 7.735], [2.661, 8.774, 8.461], [3.067, 4.83, 5.004], [4.537, 3.639, 11.868], [8.626, 5.834, 8.7], [2.362, 9.892, 18.022], [5.766, 3.047, 20.761], [2.358, 2.001, 24.994], [5.864, 5.709, 17.758], [4.141, 9.426, 20.813], [2.379, 8.268, 20.979], [7.608, 8.398, 24.567], [2.356, 5.812, 23.472], [0.608, 8.399, 24.57], [0.608, 3.148, 24.57], [7.608, 6.925, 23.18], [9.34, 0.248, 21.402], [0.607, 9.65, 22.985], [5.905, 8.335, 21.086], [0.608, 1.677, 23.18], [5.859, 7.253, 24.994], [0.608, 4.4, 22.987], [5.963, 6.834, 19.622], [9.356, 9.692, 24.941], [7.821, 2.824, 19.176], [3.772, 5.173, 19.199], [5.621, 2.67, 17.824], [9.357, 2.001, 24.993], [0.395, 2.619, 19.387], [4.108, 8.398, 24.571], [7.607, 1.676, 23.179], [7.196, 4.12, 17.681], [5.857, 5.812, 23.472], [7.751, 5.347, 19.329], [2.506, 2.965, 20.723], [5.828, 5.572, 21.241], [9.378, 8.202, 21.161], [2.357, 7.252, 24.996], [0.559, 7.928, 19.26], [5.857, 0.563, 23.469], [9.358, 7.251, 24.995], [5.972, 0.329, 21.341], [7.67, 7.895, 19.308], [4.106, 4.398, 22.988], [0.597, 9.364, 20.858], [7.607, 9.649, 22.984], [2.309, 6.814, 19.527], [4.106, 9.648, 22.986], [2.314, 0.252, 21.264], [2.355, 9.693, 24.944], [2.357, 0.563, 23.47], [0.608, 6.926, 23.181], [9.358, 0.563, 23.468], [5.857, 2.002, 24.994], [5.857, 4.444, 24.946], [9.124, 8.146, 16.466], [9.32, 2.966, 21.243], [7.607, 3.148, 24.57], [4.108, 1.676, 23.181], [4.267, 0.478, 19.463], [4.107, 6.925, 23.183], [7.605, 4.399, 22.987], [2.354, 4.443, 24.947], [7.691, 4.063, 20.916], [9.358, 5.812, 23.471], [7.663, 9.412, 20.878], [5.496, 1.95, 15.13], [4.207, 7.826, 19.35], [2.069, 1.361, 19.439], [4.048, 4.214, 20.917], [9.357, 4.441, 24.943], [7.754, 0.329, 19.399], [6.058, 1.452, 19.528], [5.858, 9.694, 24.943], [0.606, 4.053, 20.812], [9.421, 6.79, 19.718], [4.108, 3.148, 24.571], [0.585, 5.456, 19.386], [0.344, 0.204, 19.4], [0.907, 3.637, 16.278], [7.178, 10.074, 16.24], [1.742, 9.005, 15.562], [0.587, 0.839, 16.344], [4.129, 2.439, 16.604], [7.882, 8.737, 15.491], [7.635, 2.519, 13.448], [9.389, 1.484, 19.888], [3.812, 4.132, 16.072], [6.708, 4.419, 15.446], [8.536, 9.198, 13.811], [9.338, 5.513, 21.328], [7.009, 2.771, 14.974], [8.057, 2.366, 16.304], [10.301, 4.788, 15.79], [9.039, 4.98, 17.028], [2.26, 7.214, 15.643], [2.382, 5.55, 21.314], [9.541, 4.232, 14.413], [4.083, 5.347, 17.324], [2.042, 0.011, 16.445], [3.386, 7.08, 14.263], [2.731, 1.936, 17.685], [2.773, 6.685, 17.302], [0.644, 6.285, 15.377], [6.71, 7.55, 15.319]]}, "structure_after_r2SCAN": {"cell_angstrom": [10.5, 10.5, 30.0], "elements": "O O O O O Si O Si O O O O Si O Si O Si O Si O O O O Si O Si Si Si O Si O O O Si O Si Si O Si Si O O Si O O Si O Si O O O O O O O Si Si O O O O Si O O O O O O Si O O Si O O O O Hf O Hf Hf Hf Hf O O O O O O O Hf O O O O O O Hf O Hf Hf O O O O O O Hf O O O O Hf O Hf O O O Hf O Hf O O O O Hf O O O O O Hf Hf Hf O O Hf Hf O O Hf O Hf Hf Hf O O O O O O Ga Tc O Ga O O O O Tc O Tc O Ga O O Ga Tc O O O O O", "tags": "1110100010101001100111111110100100011111110100100011001110100000010000101121112222212122212111212212111121221121212122222211221222121111121121121111111111111111111111111111", "positions_angstrom": [[4.038, 1.98, 9.873], [2.301, 7.777, 9.679], [6.038, 5.649, 11.273], [7.817, 4.798, 7.77], [0.207, 4.108, 11.812], [1.522, 1.25, 6.019], [5.402, 3.393, 7.513], [4.64, 0.647, 6.15], [6.446, 10.271, 12.715], [2.52, 8.545, 5.199], [4.146, 4.774, 9.552], [1.077, 5.396, 6.5], [4.393, 0.543, 9.208], [9.558, 6.74, 7.731], [8.636, 4.002, 6.614], [9.572, 0.898, 9.103], [3.373, 7.57, 12.644], [3.071, 0.876, 5.905], [10.462, 2.067, 8.373], [4.431, 8.722, 12.209], [1.922, 8.203, 12.256], [7.716, 6.772, 9.648], [4.196, 0.961, 12.282], [9.946, 5.361, 11.158], [10.391, 1.364, 11.538], [1.181, 8.049, 10.837], [5.063, 10.157, 11.878], [1.106, 8.886, 5.917], [8.57, 5.692, 11.951], [4.436, 5.568, 5.518], [0.708, 10.421, 5.457], [0.722, 2.854, 9.568], [4.964, 9.688, 5.517], [10.241, 6.297, 6.312], [1.336, 2.779, 5.414], [7.747, 9.397, 12.364], [4.545, 5.087, 11.104], [8.515, 10.078, 11.147], [3.755, 2.282, 11.458], [9.872, 0.181, 10.544], [3.584, 6.197, 11.777], [9.534, 4.915, 9.661], [2.011, 4.146, 6.046], [0.392, 9.418, 10.463], [1.316, 8.785, 7.543], [4.153, 4.334, 7.998], [2.205, 2.512, 11.752], [5.995, 3.208, 5.989], [0.04, 7.7, 5.534], [4.352, 5.691, 7.139], [0.242, 6.753, 11.006], [3.261, 1.192, 15.232], [7.597, 3.036, 5.883], [9.241, 5.176, 5.645], [3.01, 10.209, 9.096], [0.732, 2.709, 11.176], [7.371, 6.515, 11.224], [9.753, 3.099, 7.355], [7.247, 7.922, 11.98], [5.626, 4.54, 5.124], [3.855, 8.33, 7.438], [4.02, 8.399, 5.808], [4.667, 7.1, 5.072], [5.421, 1.825, 5.385], [1.115, 1.322, 7.564], [5.355, 10.259, 10.265], [2.792, 3.655, 7.399], [5.012, 0.698, 7.735], [2.661, 8.774, 8.461], [3.067, 4.83, 5.004], [4.518, 3.649, 11.867], [8.626, 5.834, 8.7], [2.329, 10.234, 17.657], [5.678, 3.428, 20.486], [2.309, 2.364, 24.69], [5.715, 6.099, 17.466], [4.096, 9.807, 20.507], [2.349, 8.639, 20.696], [7.559, 8.761, 24.263], [2.307, 6.175, 23.168], [0.558, 8.762, 24.266], [0.559, 3.511, 24.265], [7.559, 7.288, 22.875], [9.315, 0.617, 21.103], [0.558, 10.013, 22.681], [5.868, 8.719, 20.787], [0.559, 2.04, 22.875], [5.81, 7.616, 24.689], [0.559, 4.763, 22.682], [5.928, 7.261, 19.317], [9.306, 10.055, 24.636], [7.646, 3.318, 18.848], [3.635, 5.509, 18.889], [5.494, 3.075, 17.506], [9.308, 2.364, 24.689], [0.34, 2.988, 19.094], [4.059, 8.761, 24.266], [7.558, 2.038, 22.875], [7.061, 4.566, 17.357], [5.808, 6.175, 23.167], [7.667, 5.811, 19.0], [2.448, 3.34, 20.409], [5.772, 5.96, 20.914], [9.313, 8.589, 20.864], [2.308, 7.614, 24.691], [0.515, 8.305, 18.992], [5.808, 0.926, 23.164], [9.308, 7.614, 24.69], [5.924, 0.706, 21.011], [7.619, 8.357, 18.983], [4.056, 4.761, 22.684], [0.565, 9.722, 20.573], [7.558, 10.012, 22.679], [2.248, 7.186, 19.244], [4.056, 10.011, 22.682], [2.281, 0.617, 20.962], [2.306, 10.056, 24.639], [2.308, 0.926, 23.166], [0.559, 7.289, 22.876], [9.308, 0.926, 23.164], [5.808, 2.365, 24.69], [5.808, 4.807, 24.641], [9.39, 8.688, 16.474], [9.223, 3.35, 20.892], [7.558, 3.51, 24.266], [4.059, 2.039, 22.876], [4.2, 0.882, 19.162], [4.058, 7.287, 22.879], [7.556, 4.762, 22.682], [2.305, 4.806, 24.642], [7.606, 4.491, 20.59], [9.309, 6.175, 23.166], [7.614, 9.828, 20.568], [5.458, 2.31, 14.808], [4.156, 8.213, 19.047], [2.04, 1.732, 19.15], [3.978, 4.597, 20.62], [9.308, 4.804, 24.638], [7.737, 0.81, 19.118], [5.992, 1.885, 19.22], [5.809, 10.056, 24.638], [0.535, 4.435, 20.506], [9.355, 7.198, 19.424], [4.059, 3.51, 24.266], [0.498, 5.836, 19.094], [0.342, 0.565, 19.111], [1.006, 4.318, 16.546], [7.291, 10.427, 16.042], [1.679, 9.392, 15.2], [0.508, 1.212, 16.056], [4.03, 2.817, 16.28], [8.091, 9.07, 15.47], [7.659, 2.824, 13.181], [9.382, 1.842, 19.611], [3.709, 4.506, 15.748], [6.665, 4.789, 15.082], [8.674, 9.34, 13.728], [9.262, 5.893, 21.015], [6.972, 3.124, 14.681], [7.951, 2.736, 16.055], [10.348, 5.126, 15.679], [8.921, 5.406, 16.689], [2.122, 7.611, 15.417], [2.317, 5.92, 21.02], [9.876, 4.161, 14.397], [3.936, 5.71, 17.029], [1.974, 0.402, 16.116], [3.407, 7.268, 14.212], [2.639, 2.245, 17.344], [2.616, 7.05, 17.063], [0.517, 6.649, 15.057], [7.018, 7.783, 15.456]]}, "run_times": ["melt and quench of 2 cells with the learned potential PET-MAD, 64 runs (172 atoms): 3,094 to 6,171 s each on 4 vCPUs (AMD EPYC, Intel Xeon).", "r²SCAN relaxation, 128 runs (172 atoms): 133 to 1,219 s each on 16 vCPUs (AMD EPYC, Intel Xeon).", "HSE06 single point, 4 runs (172 atoms): 680 to 1,584 s each on 16 vCPUs (AMD EPYC, Intel Xeon)."]}